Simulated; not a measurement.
{"material": "Zr₃Si₂ on β-Ga₂O₃(001)", "family": "contacts to zinc oxide and gallium oxide", "design": {"semiconductor": "beta-Ga2O3", "face": "(001)", "contact": "Zr3Si2"}, "name": "Zr₃Si₂ on β-Ga₂O₃(001)", "semiconductor": "beta-Ga2O3", "semiconductor_face": "(001)", "contact": "Zr3Si2", "contact_structure": "U₃Si₂ type", "contact_space_group": "P4/mbm", "spin": "none, so any magnetic order is left out", "terminating_element": null, "segregated_element": null, "method": "Periodic cells of alternating semiconductor and contact, each with two interfaces and its own orientation of the contact, which takes the strain. The learned potential PET-MAD chose each cell's endings and arrangement. The DFT code then relaxed all but the semiconductor's middle in r²SCAN (PAW, 480 eV). A barrier joins r²SCAN's Fermi level to the bulk's HSE06 band edges through the electrostatic potential in that middle. It and the interface energy are means of the cell's two interfaces. The interface energy is against the bulk semiconductor and the strained contact, whose strain energy is the learned potential's, at the chemical potentials given, which are in the middle of any range that is left free, and against the pure element for any added atoms. That with no reservoir has each cell at the potentials that favour it least, of those that the two crystals allow. A relaxation has settled once its forces are under 0.12 eV/Å and the next step promises under 0.03 eV, or once they are under 0.35 eV/Å and two steps have gained under 0.03 eV.", "check_against_measurements": {"summary": "This method failed its comparison with measurements on such contacts. Against published electron barriers of 28 contacts on ZnO and β-Ga₂O₃, it was 0.57 eV off (root mean square), and 0.28 eV too low on average. The difference between two contacts was 0.75 eV off, which is worse than the 0.25 eV of predicting none, as it makes barriers vary with the metal far more than measured ones do. Compounds and interface energies are unchecked. That comparison came before the search was made to favour stoichiometric faces, and a rerun of most of its cases was still worse than predicting none. The calculated gaps of ZnO and β-Ga₂O₃ are only 2.50 and 4.19 eV, against a measured 3.35 (as quoted in Allen's thesis, University of Canterbury, 2008) and 4.88 (as quoted by Mock et al., Physical Review B 96, 245205, 2017), so hole barriers are probably too low. So these values are this method's, and aren't known to be a real contact's.", "properties": {}}, "notes": ["every interface is clean and at 0 K; the search lets the outer 3 to 4 Å of each crystal mix, which for a reactive metal can take up most or all of the contact, as that may be only 11 Å thick", "the search is short and can miss the lowest arrangement, and the barriers have no image lowering or band bending", "the k-mesh is shifted to leave out the zone's centre, so states at a band's very edge aren't sampled; a negative barrier means that the Fermi level lies in the band, and its size is rough"], "caution": "Some of these results are doubtful; see the notes after them.", "electron_barrier_eV": -0.1, "hole_barrier_eV": 4.28, "hse06_band_gap_eV": 4.19, "interface_energy_J_per_m2": -2.22, "interface_energy_with_no_reservoir_J_per_m2": 0.32, "values_are": "means over the cells", "cells_without_a_result": 0, "barrier_standard_error_eV": 0.27, "barrier_standard_error_is": "from the 0.27 eV by which such a contact's cells usually scatter", "chemical_potentials_against_the_elements_eV": {"Ga": -2.61, "O": -1.74, "Zr": -0.78, "Si": -1.17}, "cells": [{"contact_face": "(110)", "contact_strains_percent": [3.6, -3.5], "area_angstrom2": 74.5, "formula": "Ga64O106Si16Zr32", "electron_barrier_eV": -0.1, "hole_barrier_eV": 4.28, "interface_energy_J_per_m2": -2.22, "k_mesh": [4, 4, 1], "largest_force_eV_per_angstrom": 0.063, "relaxation_settled": true, "thickest_mixed_layer_angstrom": 0.8, "contact_atoms": 48, "contact_atoms_over_3.6_angstrom_from_the_semiconductors": 21, "structure_from_the_learned_potential": {"lattice_angstrom": [[4.557, 6.128, 0.0], [-7.596, 6.128, 0.0], [1.758, 2.71, 35.655]], "species": ["Zr", "Zr", "Si", "Si", "Si", "Zr", "Zr", "Si", "Si", "Si", "Zr", "Zr", "O", "Zr", "Zr", "Zr", "Zr", "Zr", "Zr", "O", "O", "O", "O", "O", "O", "O", "O", "Ga", "O", "Ga", "O", "O", "O", "Ga", "Ga", "Ga", "Ga", "Ga", "Ga", "O", "O", "O", "O", "O", "O", "O", "O", "Ga", "Ga", "Ga", "Ga", "O", "O", "O", "O", "Ga", "Ga", "Ga", "Ga", "O", "O", "O", "O", "O", "O", "O", "O", "Ga", "Ga", "Ga", "Ga", "O", "O", "O", "O", "Ga", "Ga", "Ga", "Ga", "O", "O", "O", "O", "O", "O", "O", "O", "Ga", "Ga", "Ga", "Ga", "O", "O", "O", "O", "Ga", "Ga", "Ga", "Ga", "O", "O", "O", "O", "O", "O", "O", "O", "Ga", "Ga", "Ga", "Ga", "O", "O", "O", "O", "Ga", "Ga", "Ga", "Ga", "O", "O", "O", "O", "O", "O", "O", "O", "Ga", "Ga", "Ga", "Ga", "O", "O", "O", "O", "Ga", "Ga", "Ga", "Ga", "O", "O", "O", "O", "O", "O", "O", "O", "Ga", "Ga", "Ga", "Ga", "O", "O", "O", "O", "Ga", "Ga", "Ga", "Ga", "O", "O", "O", "O", "O", "O", "O", "O", "Ga", "Ga", "Ga", "Ga", "Ga", "Ga", "O", "O", "O", "Ga", "O", "Ga", "O", "O", "O", "O", "O", "O", "O", "O", "Zr", "Zr", "Zr", "Zr", "Zr", "Zr", "O", "Zr", "Zr", "Si", "Si", "Si", "Zr", "Zr", "Si", "Si", "Zr", "Si", "Zr", "Si", "Si", "Zr", "Zr", "Zr", "Zr", "Zr", "Zr", "Zr", "Zr", "Si", "Si"], "cartesian_positions_angstrom": [[-2.952, 10.013, -15.392], [-0.269, 2.926, -15.356], [-2.94, 2.712, -15.329], [-4.841, 4.183, -15.302], [-0.763, 5.655, -15.286], [-5.239, 6.908, -15.313], [1.95, 6.028, -15.303], [-2.57, 7.231, -15.222], [2.242, 3.315, -14.264], [-0.075, 0.358, -14.168], [-0.394, 7.987, -13.695], [-2.861, 4.927, -13.426], [1.406, 6.5, -13.04], [-1.881, 2.032, -12.839], [-5.977, 4.854, -12.775], [-3.387, 7.984, -12.664], [0.089, 4.906, -12.676], [3.088, 5.044, -12.42], [1.185, 1.807, -12.284], [0.14, 9.672, -12.084], [-1.607, 3.904, -11.797], [-2.991, 9.913, -11.63], [1.487, 3.852, -11.468], [-3.093, 6.378, -11.052], [-6.13, 6.224, -10.9], [-0.028, 6.088, -10.783], [3.023, 6.224, -10.705], [0.057, 9.371, -10.251], [0.025, 2.249, -10.043], [-1.496, 3.323, -10.029], [1.58, 8.374, -10.05], [-4.553, 8.365, -9.991], [-1.456, 8.377, -9.955], [-2.984, 9.346, -9.854], [-1.563, 6.47, -9.759], [1.544, 3.26, -9.702], [-4.548, 6.443, -9.7], [1.446, 6.507, -9.58], [-0.04, 0.364, -9.5], [-4.548, 4.632, -9.018], [-1.542, 4.697, -8.858], [-3.04, 10.796, -8.779], [1.547, 4.734, -8.705], [-3.06, 6.716, -8.25], [-6.075, 6.721, -8.206], [0.018, 6.742, -8.159], [3.072, 6.757, -8.12], [-3.036, 4.864, -7.454], [-1.522, 10.975, -7.404], [0.0, 4.934, -7.356], [3.037, 4.907, -7.324], [0.026, 2.958, -7.26], [-4.565, 9.052, -7.242], [-3.034, 2.946, -7.239], [-1.542, 9.049, -7.222], [-3.048, 8.022, -6.847], [0.002, 8.082, -6.842], [-6.078, 8.044, -6.823], [-1.509, 1.981, -6.818], [-3.02, 11.357, -6.259], [-4.554, 5.184, -6.317], [1.519, 5.258, -6.232], [-1.539, 5.214, -6.281], [-0.002, 7.636, -5.076], [-1.512, 1.514, -5.068], [-3.047, 7.608, -5.08], [-6.077, 7.61, -5.07], [-3.038, 10.878, -4.484], [-4.557, 4.751, -4.484], [1.519, 4.751, -4.484], [-1.519, 4.751, -4.484], [0.0, 3.757, -4.196], [-4.557, 9.885, -4.196], [-3.038, 3.757, -4.196], [-1.519, 9.885, -4.196], [0.0, 1.848, -3.866], [-4.557, 7.976, -3.866], [1.519, 7.976, -3.866], [-1.519, 7.976, -3.866], [-3.038, 12.213, -3.178], [-4.557, 6.085, -3.178], [1.519, 6.085, -3.178], [-1.519, 6.085, -3.178], [0.0, 8.141, -2.462], [-1.519, 2.013, -2.462], [-3.038, 8.141, -2.462], [-6.076, 8.141, -2.462], [0.0, 6.251, -1.775], [3.038, 6.251, -1.775], [-3.038, 6.251, -1.775], [-6.076, 6.251, -1.775], [0.0, 4.341, -1.445], [3.038, 4.341, -1.445], [-3.038, 4.341, -1.445], [-1.519, 10.469, -1.445], [0.0, 9.476, -1.156], [-1.519, 3.348, -1.156], [-3.038, 9.476, -1.156], [1.519, 3.348, -1.156], [0.0, 0.476, -0.616], [-4.557, 6.604, -0.616], [1.519, 6.604, -0.616], [-1.519, 6.604, -0.616], [0.0, 9.008, 0.616], [-1.519, 2.88, 0.616], [-3.038, 9.008, 0.616], [1.519, 2.88, 0.616], [0.0, 0.008, 1.156], [-4.557, 6.136, 1.156], [1.519, 6.136, 1.156], [-1.519, 6.136, 1.156], [0.0, 5.143, 1.445], [3.038, 5.143, 1.445], [-3.038, 5.143, 1.445], [-6.076, 5.143, 1.445], [0.0, 3.233, 1.775], [-4.557, 9.361, 1.775], [-3.038, 3.233, 1.775], [-1.519, 9.361, 1.775], [0.0, 1.343, 2.462], [-4.557, 7.471, 2.462], [1.519, 7.471, 2.462], [-1.519, 7.471, 2.462], [0.0, 9.527, 3.178], [-1.519, 3.399, 3.178], [-3.038, 9.527, 3.178], [1.519, 3.399, 3.178], [0.0, 7.636, 3.866], [-1.519, 1.509, 3.866], [-3.038, 7.636, 3.866], [-6.076, 7.636, 3.866], [0.0, 5.727, 4.196], [3.038, 5.727, 4.196], [-3.038, 5.727, 4.196], [-6.076, 5.727, 4.196], [-4.557, 4.734, 4.484], [-1.519, 4.734, 4.484], [-3.038, 10.861, 4.484], [1.519, 4.734, 4.484], [0.001, 1.847, 5.083], [-4.549, 8.01, 5.07], [1.511, 7.962, 5.083], [-1.518, 7.999, 5.069], [-4.566, 4.249, 6.261], [-1.522, 4.232, 6.24], [-3.039, 10.429, 6.308], [1.53, 4.282, 6.285], [-1.518, 7.576, 6.821], [1.508, 7.506, 6.838], [-4.543, 7.593, 6.831], [0.002, 1.397, 6.849], [-6.044, 6.554, 7.201], [3.034, 6.538, 7.256], [-3.029, 6.561, 7.238], [-0.034, 6.533, 7.29], [-3.038, 4.583, 7.335], [-0.006, 4.552, 7.365], [-1.512, 10.758, 7.398], [3.037, 4.616, 7.443], [-3.06, 2.729, 8.159], [-0.03, 2.743, 8.171], [-1.507, 8.898, 8.193], [-4.528, 8.903, 8.208], [-1.545, 4.743, 8.727], [-4.525, 4.82, 8.788], [1.51, 4.781, 8.876], [-3.042, 10.987, 8.982], [0.041, 9.134, 9.53], [-1.456, 2.962, 9.584], [-3.055, 9.18, 9.671], [-1.506, 6.254, 9.672], [1.548, 3.016, 9.764], [-4.601, 6.326, 9.791], [-6.157, 7.244, 9.869], [-3.013, 7.262, 9.97], [2.976, 7.227, 10.073], [1.5, 6.138, 10.069], [0.003, 7.254, 10.086], [-0.044, 0.11, 10.217], [-2.984, 3.207, 10.802], [-1.437, 9.41, 10.847], [0.004, 3.324, 10.862], [-4.532, 9.242, 10.958], [-1.447, 5.653, 11.442], [-4.671, 5.774, 11.574], [1.654, 5.594, 11.845], [-3.126, 12.106, 12.054], [-1.254, 7.702, 12.298], [-3.102, 4.576, 12.366], [-0.087, 4.562, 12.678], [-4.235, 7.6, 12.701], [-1.588, 10.802, 12.748], [1.935, 7.61, 12.729], [-2.875, 9.177, 13.076], [2.928, 4.568, 13.403], [0.445, 1.485, 13.642], [0.172, 9.167, 14.117], [-2.208, 6.149, 14.278], [0.76, 3.851, 15.203], [-1.93, 3.513, 15.266], [-2.349, 8.746, 15.285], [2.956, 6.864, 15.232], [-5.05, 8.38, 15.286], [0.291, 6.607, 15.32], [-2.742, 11.513, 15.336], [-4.634, 5.624, 15.371], [-2.164, 6.125, 16.622], [0.13, 9.179, 16.567], [2.783, 4.576, 16.985], [0.491, 1.538, 17.005], [-4.058, 7.658, 17.827], [-1.773, 10.7, 17.83], [-0.249, 4.589, 17.798], [2.02, 7.647, 17.809], [-1.016, 7.665, 18.627], [-3.291, 4.565, 18.642], [1.634, 3.066, 19.052], [3.923, 6.12, 19.029]]}, "structure_relaxed_in_r2scan": {"lattice_angstrom": [[4.557, 6.128, 0.0], [-7.596, 6.128, 0.0], [1.791, 2.642, 35.753]], "species": ["Zr", "Zr", "Si", "Si", "Si", "Zr", "Zr", "Si", "Si", "Si", "Zr", "Zr", "O", "Zr", "Zr", "Zr", "Zr", "Zr", "Zr", "O", "O", "O", "O", "O", "O", "O", "O", "Ga", "O", "Ga", "O", "O", "O", "Ga", "Ga", "Ga", "Ga", "Ga", "Ga", "O", "O", "O", "O", "O", "O", "O", "O", "Ga", "Ga", "Ga", "Ga", "O", "O", "O", "O", "Ga", "Ga", "Ga", "Ga", "O", "O", "O", "O", "O", "O", "O", "O", "Ga", "Ga", "Ga", "Ga", "O", "O", "O", "O", "Ga", "Ga", "Ga", "Ga", "O", "O", "O", "O", "O", "O", "O", "O", "Ga", "Ga", "Ga", "Ga", "O", "O", "O", "O", "Ga", "Ga", "Ga", "Ga", "O", "O", "O", "O", "O", "O", "O", "O", "Ga", "Ga", "Ga", "Ga", "O", "O", "O", "O", "Ga", "Ga", "Ga", "Ga", "O", "O", "O", "O", "O", "O", "O", "O", "Ga", "Ga", "Ga", "Ga", "O", "O", "O", "O", "Ga", "Ga", "Ga", "Ga", "O", "O", "O", "O", "O", "O", "O", "O", "Ga", "Ga", "Ga", "Ga", "O", "O", "O", "O", "Ga", "Ga", "Ga", "Ga", "O", "O", "O", "O", "O", "O", "O", "O", "Ga", "Ga", "Ga", "Ga", "Ga", "Ga", "O", "O", "O", "Ga", "O", "Ga", "O", "O", "O", "O", "O", "O", "O", "O", "Zr", "Zr", "Zr", "Zr", "Zr", "Zr", "O", "Zr", "Zr", "Si", "Si", "Si", "Zr", "Zr", "Si", "Si", "Zr", "Si", "Zr", "Si", "Si", "Zr", "Zr", "Zr", "Zr", "Zr", "Zr", "Zr", "Zr", "Si", "Si"], "cartesian_positions_angstrom": [[-2.968, 10.031, -15.425], [-0.272, 2.94, -15.4], [-2.948, 2.737, -15.378], [-4.848, 4.199, -15.331], [-0.768, 5.664, -15.328], [-5.229, 6.936, -15.358], [1.926, 6.057, -15.35], [-2.561, 7.255, -15.274], [2.241, 3.321, -14.282], [-0.079, 0.38, -14.218], [-0.401, 8.032, -13.714], [-2.878, 4.922, -13.431], [1.384, 6.569, -13.024], [-1.878, 2.071, -12.906], [-6.0, 4.87, -12.851], [-3.442, 8.051, -12.76], [0.078, 4.958, -12.735], [3.08, 5.075, -12.501], [1.19, 1.826, -12.331], [0.114, 9.709, -12.065], [-1.611, 3.909, -11.804], [-2.973, 9.917, -11.632], [1.45, 3.856, -11.487], [-3.101, 6.426, -11.014], [-6.123, 6.257, -10.859], [-0.034, 6.088, -10.754], [3.017, 6.164, -10.65], [0.041, 9.382, -10.249], [0.003, 2.256, -10.004], [-1.513, 3.327, -10.05], [1.56, 8.384, -9.996], [-4.57, 8.4, -9.894], [-1.456, 8.392, -9.873], [-2.993, 9.364, -9.89], [-1.581, 6.482, -9.786], [1.516, 3.297, -9.755], [-4.553, 6.465, -9.712], [1.444, 6.502, -9.598], [-0.032, 0.353, -9.527], [-4.544, 4.644, -8.983], [-1.549, 4.694, -8.844], [-3.029, 10.781, -8.747], [1.533, 4.715, -8.671], [-3.061, 6.716, -8.204], [-6.082, 6.717, -8.162], [0.037, 6.737, -8.121], [3.082, 6.746, -8.087], [-3.038, 4.872, -7.464], [-1.517, 10.983, -7.414], [-0.0, 4.936, -7.363], [3.043, 4.909, -7.332], [0.022, 2.963, -7.177], [-4.558, 9.063, -7.133], [-3.031, 2.957, -7.167], [-1.532, 9.061, -7.135], [-3.042, 8.026, -6.842], [0.007, 8.08, -6.84], [-6.075, 8.044, -6.82], [-1.508, 1.972, -6.818], [-3.016, 11.362, -6.236], [-4.553, 5.189, -6.293], [1.522, 5.264, -6.212], [-1.536, 5.22, -6.262], [0.001, 7.647, -5.045], [-1.514, 1.526, -5.038], [-3.042, 7.618, -5.046], [-6.078, 7.623, -5.038], [-3.038, 10.878, -4.484], [-4.557, 4.751, -4.484], [1.519, 4.751, -4.484], [-1.519, 4.751, -4.484], [0.0, 3.757, -4.196], [-4.557, 9.885, -4.196], [-3.038, 3.757, -4.196], [-1.519, 9.885, -4.196], [0.0, 1.848, -3.866], [-4.557, 7.976, -3.866], [1.519, 7.976, -3.866], [-1.519, 7.976, -3.866], [-3.038, 12.213, -3.178], [-4.557, 6.085, -3.178], [1.519, 6.085, -3.178], [-1.519, 6.085, -3.178], [0.0, 8.141, -2.462], [-1.519, 2.013, -2.462], [-3.038, 8.141, -2.462], [-6.076, 8.141, -2.462], [0.0, 6.251, -1.775], [3.038, 6.251, -1.775], [-3.038, 6.251, -1.775], [-6.076, 6.251, -1.775], [0.0, 4.341, -1.445], [3.038, 4.341, -1.445], [-3.038, 4.341, -1.445], [-1.519, 10.469, -1.445], [0.0, 9.476, -1.156], [-1.519, 3.348, -1.156], [-3.038, 9.476, -1.156], [1.519, 3.348, -1.156], [0.0, 0.476, -0.616], [-4.557, 6.604, -0.616], [1.519, 6.604, -0.616], [-1.519, 6.604, -0.616], [0.0, 9.008, 0.616], [-1.519, 2.88, 0.616], [-3.038, 9.008, 0.616], [1.519, 2.88, 0.616], [0.0, 0.008, 1.156], [-4.557, 6.136, 1.156], [1.519, 6.136, 1.156], [-1.519, 6.136, 1.156], [0.0, 5.143, 1.445], [3.038, 5.143, 1.445], [-3.038, 5.143, 1.445], [-6.076, 5.143, 1.445], [0.0, 3.233, 1.775], [-4.557, 9.361, 1.775], [-3.038, 3.233, 1.775], [-1.519, 9.361, 1.775], [0.0, 1.343, 2.462], [-4.557, 7.471, 2.462], [1.519, 7.471, 2.462], [-1.519, 7.471, 2.462], [0.0, 9.527, 3.178], [-1.519, 3.399, 3.178], [-3.038, 9.527, 3.178], [1.519, 3.399, 3.178], [0.0, 7.636, 3.866], [-1.519, 1.509, 3.866], [-3.038, 7.636, 3.866], [-6.076, 7.636, 3.866], [0.0, 5.727, 4.196], [3.038, 5.727, 4.196], [-3.038, 5.727, 4.196], [-6.076, 5.727, 4.196], [-4.557, 4.734, 4.484], [-1.519, 4.734, 4.484], [-3.038, 10.861, 4.484], [1.519, 4.734, 4.484], [-0.002, 1.84, 5.048], [-4.554, 8.0, 5.035], [1.513, 7.959, 5.043], [-1.518, 7.991, 5.032], [-4.575, 4.254, 6.238], [-1.525, 4.23, 6.219], [-3.042, 10.431, 6.287], [1.527, 4.275, 6.265], [-1.522, 7.574, 6.814], [1.506, 7.52, 6.827], [-4.552, 7.594, 6.827], [-0.008, 1.407, 6.844], [-6.06, 6.556, 7.12], [3.027, 6.532, 7.175], [-3.038, 6.554, 7.124], [-0.025, 6.533, 7.196], [-3.046, 4.591, 7.338], [-0.006, 4.561, 7.371], [-1.521, 10.764, 7.407], [3.034, 4.614, 7.458], [-3.082, 2.748, 8.105], [-0.053, 2.754, 8.13], [-1.506, 8.904, 8.142], [-4.528, 8.907, 8.166], [-1.54, 4.778, 8.69], [-4.56, 4.846, 8.758], [1.513, 4.787, 8.857], [-3.061, 10.984, 8.964], [0.014, 9.133, 9.517], [-1.463, 2.979, 9.591], [-3.07, 9.161, 9.689], [-1.519, 6.206, 9.767], [1.534, 3.016, 9.798], [-4.621, 6.302, 9.858], [-6.173, 7.237, 9.815], [-3.03, 7.226, 9.87], [2.97, 7.229, 10.001], [1.501, 6.138, 10.086], [-0.001, 7.235, 10.052], [-0.057, 0.115, 10.227], [-3.02, 3.298, 10.682], [-1.47, 9.372, 10.802], [-0.018, 3.349, 10.82], [-4.538, 9.206, 10.936], [-1.47, 5.659, 11.501], [-4.675, 5.785, 11.622], [1.633, 5.557, 11.84], [-3.147, 12.125, 12.058], [-1.186, 7.734, 12.344], [-3.131, 4.457, 12.43], [-0.09, 4.551, 12.772], [-4.142, 7.522, 12.828], [-1.578, 10.811, 12.86], [1.96, 7.472, 12.882], [-2.879, 9.184, 13.117], [2.935, 4.522, 13.419], [0.455, 1.462, 13.682], [0.184, 9.117, 14.2], [-2.167, 6.112, 14.285], [0.79, 3.821, 15.277], [-1.889, 3.44, 15.309], [-2.331, 8.685, 15.358], [2.987, 6.8, 15.322], [-5.028, 8.334, 15.361], [0.319, 6.565, 15.374], [-2.707, 11.475, 15.386], [-4.587, 5.588, 15.431], [-2.13, 6.075, 16.659], [0.155, 9.134, 16.639], [2.82, 4.517, 17.05], [0.514, 1.5, 17.06], [-4.03, 7.588, 17.885], [-1.732, 10.667, 17.896], [-0.206, 4.565, 17.868], [2.037, 7.58, 17.878], [-1.003, 7.633, 18.68], [-3.256, 4.511, 18.695], [1.668, 3.012, 19.099], [3.956, 6.067, 19.089]]}}], "notes_on_the_results": {"known_limit": "This design's search didn't favour stoichiometric faces.", "notes": ["in cell 1 one or more of the contact's atoms have at least four O neighbours, as in their oxide, which the mixed layer's thickness can miss; the barrier is that of this reacted interface", "in cell 1 the two interfaces together hold much more O than the semiconductor's formula gives, as the search could add and remove atoms; a real contact with less O to draw on could have another barrier", "at electron barriers under 0.31 eV the Fermi level is inside r²SCAN's own conduction band, whose electrons may hold the barrier up", "a negative interface energy may mean that the two crystals gain by reacting, or may come from where a free chemical potential was put in its range. The barrier is that of the arrangements found, and another search could give a different one", "the search could add or remove atoms at the chemical potentials given, as if from a reservoir, and the interface energy includes what that gained; had the two crystals been their only source, with pure elements left over, the same cells would give 0.32 J/m², or less if those elements reacted in turn", "the valence edge is the highest level on the k-mesh, without spin–orbit coupling, so the gap and the hole barrier may be a little over this method's converged values"]}, "run_times": ["structure search with the learned potential PET-MAD (218 atoms): 1,188 s on 16 vCPUs (AMD EPYC).", "r²SCAN relaxation (218 atoms): 334 s on 16 vCPUs (AMD EPYC).", "r²SCAN single point (218 atoms): 1,466 s on 16 vCPUs (AMD EPYC)."]}